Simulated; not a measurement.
{"formula": "C14H15BrN2O", "space_group": "P2_1", "property": "Bader charges", "method": {"name": "r²SCAN+rVV10, with Bader's analysis of the density", "program": "our DFT code", "known_error": "In our tests on over 100 crystals, our DFT code's and VASP's mean charges of an element differed by 0.01 e in the median, and by about 0.3 e at most, in perchlorates, where our DFT code's match a calculation with all the electrons."}, "notes": ["Sites are numbered by element in the order of the structure's list, and are given only where an element's atoms differ by 0.05 e or more.", "A Bader charge is not an oxidation state: in a salt it's usually smaller, and in an alloy it also counts how the atoms share the space.", "Our own script averages the atoms' charges, and gives any maximum of the density on a bond between two like atoms of a non-metal or metalloid to those atoms.", "The remaining notes are on the crystal's structure and ground state.", "In a crystal of molecules, the gap in r²SCAN+rVV10 was typically 35 to 45% narrower than by G₀W₀ in our tests."], "values": {"mean_charges_e": {"C": 0.16, "H": 0.09, "O": -1.2, "N": -1.15, "Br": -0.08}, "charges_of_unlike_sites_e": {"C1": -0.01, "C2": 0.29, "C3": 0.02, "C4": -0.05, "C5": 0.56, "C6": -0.04, "C7": 0.0, "C8": 0.0, "C9": 0.4, "C10": -0.13, "C11": 0.96, "C12": 0.34, "C13": -0.07, "C14": -0.09, "H1": 0.08, "H2": 0.08, "H3": 0.07, "H4": 0.06, "H5": 0.61, "H6": 0.02, "H7": 0.0, "H8": 0.06, "H9": 0.04, "H10": 0.11, "H11": 0.11, "H12": 0.04, "H13": 0.05, "H14": 0.05, "H15": 0.04, "N1": -1.01, "N2": -1.3}, "mean_basin_volumes_Å3": {"C": 9.9, "H": 6.1, "O": 15.4, "N": 15.5, "Br": 36.5}}, "structure": {"cell": {"a": 9.146, "b": 5.888, "c": 12.115, "beta": 98.83}, "sites": [["C", "2a", 0.0377, 0, 0.1794], ["C", "2a", 0.0544, 0.2575, 0.6601], ["C", "2a", 0.0744, 0.3435, 0.7835], ["C", "2a", 0.0737, 0.2115, 0.2291], ["C", "2a", 0.0879, 0.8023, 0.4184], ["C", "2a", 0.1096, 0.9338, 0.0908], ["C", "2a", 0.1763, 0.3532, 0.1906], ["C", "2a", 0.2146, 0.0717, 0.0525], ["C", "2a", 0.2243, 0.4454, 0.7586], ["C", "2a", 0.2453, 0.2816, 0.1023], ["C", "2a", 0.2583, 0.6823, 0.7847], ["C", "2a", 0.295, 0.2985, 0.5819], ["C", "2a", 0.4241, 0.4563, 0.5884], ["C", "2a", 0.448, 0.9196, 0.3456], ["H", "2a", 0.0219, 0.2683, 0.299], ["H", "2a", 0.0849, 0.0789, 0.6563], ["H", "2a", 0.0831, 0.7712, 0.0503], ["H", "2a", 0.095, 0.2036, 0.8425], ["H", "2a", 0.1067, 0.6401, 0.5633], ["H", "2a", 0.1282, 0.9735, 0.4056], ["H", "2a", 0.1733, 0.6824, 0.4003], ["H", "2a", 0.2022, 0.5177, 0.2287], ["H", "2a", 0.2448, 0.2662, 0.4954], ["H", "2a", 0.2695, 0.016, 0.984], ["H", "2a", 0.3171, 0.3388, 0.7958], ["H", "2a", 0.3292, 0.135, 0.6215], ["H", "2a", 0.3578, 0.0406, 0.3385], ["H", "2a", 0.4075, 0.6126, 0.5401], ["H", "2a", 0.4304, 0.7668, 0.2949], ["O", "2a", 0.0632, 0.7845, 0.5303], ["N", "2a", 0.1798, 0.4043, 0.6373], ["N", "2a", 0.2794, 0.8737, 0.8005], ["Br", "2a", 0.3824, 0.4786, 0.0475]], "relaxed_in": "r²SCAN+rVV10", "starting_structure": "a measured one from the Crystallography Open Database"}, "ground_state": {"method": "r²SCAN+rVV10", "program": "our DFT code", "energy_above_hull_meV_per_atom": 293, "magnetic_order": "none"}, "notes_on_the_results": {"notes": ["The basins leave out 3% of the cell, where the density is under 0.001 electrons per bohr³.", "The remaining notes are on the crystal's structure and ground state.", "Its volume ends 5% smaller than in the measured structure from which it began. The calculation leaves out thermal and zero-point expansion."]}, "run_times": {"this_property": ["Our DFT code, r²SCAN+rVV10 single point with Bader charges (66 atoms, 60 k-points): 45 s on 16 vCPUs (Intel Xeon)."]}}